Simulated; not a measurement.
{"formula": "Sr2HoCu2GaO7", "space_group": "Ima2", "property": "magnetic ground state among collinear orders", "method": {"name": "r²SCAN+U (U = 3 eV on Cu)", "program": "our DFT code", "known_error": "It can choose the wrong order, or give one to a crystal that really has none, and on three antiferromagnets of divalent Cu in our tests, r²SCAN with a U made the strongest coupling 1.3 to 1.9 times the measured one. Its competing phases and elements may have used one too. Put on one zero, their energies agreed within 0.13 meV per atom in nine of ten, but about one magnetic run in fifty ended in another state."}, "notes": ["The moments are spins alone, and a site's is that within a sphere whose radius is about 0.4 of its atom's shortest bond.", "Ho is calculated as trivalent, with its 4f electrons held in the core, so their moment and levels are left out. Its PAW file is pslibrary's, regenerated with an added f projector that was set by agreement with VASP.", "In our tests on ten oxides and oxychlorides of divalent Cu, the gap in r²SCAN with a U missed measured ones by 0.4 eV on average, and was from 1.0 too narrow to 0.4 too wide."], "caution": "Some of these results are doubtful; see the notes after them.", "values": {"magnetic_order_without_4f_moments": "antiferromagnetic", "kind_of_order_is_decided_in_this_method": true, "net_moment_without_4f_moments_μB_per_formula_unit": 0.0, "site_moments_without_4f_moments_μB": {"Cu": [0.59, -0.59]}, "list_of_orders": [{"order": "spins opposed in all of the Cu–Cu pairs at 3.34 Å, all at 3.84 Å, none at 5.38 Å and all at 8.08 Å", "energy_meV_per_magnetic_atom": -168}, {"order": "the ground state's order (spins opposed in all of the Cu–Cu pairs at 3.34 Å, all at 3.84 Å, none at 5.38 Å and none at 8.08 Å)", "energy_meV_per_magnetic_atom": -168}, {"order": "spins opposed in none of the Cu–Cu pairs at 3.34 Å, all at 3.84 Å, none at 5.38 Å and all at 8.08 Å", "energy_meV_per_magnetic_atom": -164}, {"order": "spins opposed in none of the Cu–Cu pairs at 3.34 Å, all at 3.84 Å, none at 5.38 Å and none at 8.08 Å", "energy_meV_per_magnetic_atom": -164}, {"order": "parallel spins", "energy_meV_per_magnetic_atom": 0}]}, "structure": {"cell": {"a": 22.831, "b": 5.464, "c": 5.374}, "sites": [["Sr", "8c", 0.1505, 0.0153, 0], ["Ho", "4a", 0, 0, 0.0024], ["Cu", "8c", 0.0718, 0.5007, 0.0035], ["Ga", "4b", 0.25, 0.5702, 0.9602], ["O", "4b", 0.25, 0.6172, 0.6104], ["O", "8c", 0.0613, 0.2408, 0.2446], ["O", "8c", 0.0636, 0.7592, 0.763], ["O", "8c", 0.1759, 0.0419, 0.5247]], "relaxed_in": "r²SCAN+U (U = 3 eV on Cu)", "starting_structure": "a calculated one from the Materials Project"}, "ground_state": {"method": "r²SCAN+U", "program": "our DFT code", "energy_above_hull_meV_per_atom": 0}, "notes_on_the_results": {"notes": ["By their coarse meshes of k-points, the list's energies can be several meV off.", "Spins are opposed in all of the Cu–Cu pairs at 3.28 Å and in all at 3.83 Å. The pairs that O bridges at over 140° are Cu–O–Cu at 3.83 Å (165 to 168°), all opposed.", "This is the lowest state found from 14 collinear starts. The list's distances and energies, per Cu, are from rougher runs with fewer k-points, on the structure relaxed from parallel spins. With the two compared states relaxed and with the full k-points, this state lies 174 meV per Cu below parallel spins. The list leaves out further states, from −105 up. In the list, the state at 0 is a metal.", "The electrons with a U may settle in several states, and this is the lowest that a search found in this cell."]}}